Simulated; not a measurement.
{"formula": "TeSe", "space_group": "Cmcm", "property": "relaxed structure and formation energy", "method": {"name": "r²SCAN+rVV10", "program": "dft"}, "notes": ["A learned potential took the relaxation's first steps, and DFT finished it. No distortion of lower symmetry was looked for, except any that an order of spins or orbitals brings, so the crystal may be unstable against one.", "The values with spin–orbit coupling rest on a further run, with no atom moved. All the others leave it out.", "The hull is built from a list of measured and predicted phases of these elements, in the same method. Most of those were relaxed by a learned potential and then loosely by DFT, which in a few left the potential's cell as it was.", "The states at the Fermi level are averaged over about 0.1 eV.", "The formation energy is relative to trigonal Te and trigonal Se."], "values": {"formation_energy_eV_per_atom": 0.108, "energy_above_hull_meV_per_atom": 125, "cohesive_energy_eV_per_atom": 2.49, "band_gap_eV": 0.0, "states_at_fermi_level_per_eV_per_atom": 0.52, "unenhanced_sommerfeld_coefficient_mJ_per_K2_per_mol_of_atoms": 1.23, "density_g_per_cm3": 6.4, "volume_Å3_per_atom": 26.81, "magnetic_order": "none", "formation_energy_with_spin_orbit_eV_per_atom": 0.108, "band_gap_with_spin_orbit_eV": 0.0, "states_at_fermi_level_with_spin_orbit_per_eV_per_atom": 0.53, "dimensions_of_bonding": 3, "is_polar": false, "nearest_neighbours_Å": {"Te–Se": 2.91}, "neighbours": {"Te": "4 Se (2 at 2.91 and 2 at 3.00 Å) and 2 Te at 3.07 Å", "Se": "4 Te (2 at 2.91 and 2 at 3.00 Å) and 2 Se at 3.09 Å"}, "lowest_mixture_of_other_formulas": [{"formula": "Te2Se", "space_group": "C2", "share_of_atoms": 0.5, "formation_energy_eV_per_atom": -0.019, "structure_is_from": "our own calculations"}, {"formula": "TeSe2", "space_group": "C2", "share_of_atoms": 0.5, "formation_energy_eV_per_atom": -0.014, "structure_is_from": "the Materials Project"}], "energy_above_that_mixture_meV_per_atom": 125}, "measured": ["Measured on Se0.5Te0.5 (alloy, P3121): optical gap 0.75 eV (approximate, nominal composition, optical absorption)."], "structure": {"cell": {"a": 5.816, "b": 8.295, "c": 4.446}, "sites": [["Te", "4c", 0, 0.1275, 0.25], ["Se", "4c", 0, 0.6289, 0.25]], "relaxed_in": "r²SCAN+rVV10", "before_relaxation": {"source": "a calculated one from the Alexandria database", "space_group": "Cmcm", "cell": {"a": 5.952, "b": 8.476, "c": 4.362}, "sites": [["Te", "4c", 0, 0.1289, 0.25], ["Se", "4c", 0, 0.6249, 0.25]]}}, "notes_on_the_results": {"notes": ["Through its 4 Se, Te shares edges with 4 Te, and corners with 4 Te (Te–Se–Te 95 to 180°).", "Another structure of this formula, one from the Materials Project in space group P1, whose strongest bonds, judged by their lengths, form chains, lies 123 meV per atom below the crystal. That structure has a formation energy of −0.015 eV per atom and 30.1 Å³ per atom, and is listed with 6 atoms in its primitive cell. On its own mesh of k-points, that structure's gap is 0.8 eV in r²SCAN+rVV10 (a full calculation, which looks between those k-points, may find it up to 1 eV narrower, or closed).", "No lower state came from starting with parallel or opposed spins."], "on_the_method": {"known_error": "On compounds with a large volume per atom in our tests, it missed measured formation enthalpies by 0.06 eV per atom and volumes by 1.7% on average. Its competing phases and elements may have used any of our builds. Put on one zero, their energies agreed within 0.13 meV per atom in nine of ten, but about one magnetic run in fifty ended in another state."}}, "run_times": {"relaxation_and_ground_state": ["The learned potential PET-MAD, first guess at the structure, which DFT may not use (4 atoms): 17 s on 4 vCPUs (AMD EPYC).", "r²SCAN+rVV10 single point, 8 runs: from 6 s (4 atoms, 288 k-points, light settings) to 14 s (8 atoms, 144 k-points, spin-polarised, light settings) on 4 vCPUs (AMD EPYC), summing to 77 s.", "r²SCAN+rVV10 single point, 2 runs (8 atoms, 144 k-points, spin-polarised, light settings): 6 to 7 s each on 16 vCPUs (AMD EPYC).", "r²SCAN+rVV10 relaxation (4 atoms, 360 k-points, 10 steps): 20 s on 4 vCPUs (AMD EPYC).", "r²SCAN+rVV10 relaxation (4 atoms, 1,920 k-points, 7 steps): 18 s on 16 vCPUs (AMD EPYC).", "r²SCAN+rVV10 single point with band energies (4 atoms, 420 k-points, bands at 312 k-points): 10 s on 16 vCPUs (AMD EPYC).", "r²SCAN+rVV10 single point with density of states (4 atoms, 1,755 k-points): 13 s on 16 vCPUs (AMD EPYC).", "r²SCAN+rVV10+SOC single point with density of states (4 atoms, 1,755 k-points): 29 s on 16 vCPUs (AMD EPYC).", "Together these used 30 vCPU-minutes."]}}